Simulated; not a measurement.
{"fragment": "H", "formula": "H", "covered_by": "CH3CH(CH3)O*, 5 in the cell, or 3.6 a nm²", "face": "Al₃Ti(110)", "about": "Part of a network of reactions for the thermal atomic layer deposition of Al3Ti on itself. The slab was cut from the crystal at rev-vdW-DF2's lattice (a = 3.833, c = 8.610 Å), and is 8.1 Å thick, with its lowest 57% of atoms held and Al outermost. In rev-vdW-DF2 it had the lowest surface energy of 23 endings of 9 low-index faces that aren't polar, each in its smallest cell, at chemical potentials midway between those of the film's equilibria with its two neighbouring solids. In rev-vdW-DF2's tests of this slab with Cl, CO and an adatom, a finer k-mesh than the energies' moved an energy of adsorption by up to 0.03 eV (1.9%), a wider cell (where the site was the same) by 0.007 eV (0.5%), and more held layers by 0.07 eV (4.5%), where the percentages are of those energies' mean size.", "method": "Plane-wave PAW DFT in our DFT code. rev-vdW-DF2 made the structures and vibrations, from starts that learned potentials proposed, and r²SCAN+rVV10, optB88-vdW and RPBE are single points on those structures. optB88-vdW is close kin to rev-vdW-DF2, so their agreement shows little. RPBE has no dispersion, so it binds large fragments too weakly, to the slab and to each other. A star marks what is adsorbed. Energies are electronic, with no zero-point energy unless they say so. PET-MAD ran with D3 dispersion. The slab is Al66Ti18, with its lowest 48 atoms held, in a cell of 1.40 nm² by 25 Å, with a dipole correction. Its k-mesh is 2×2 shifted for structures and 3×3 shifted for energies, which are extrapolated from a Gaussian smearing of 0.2 eV. Each energy had a search for lower electronic states. rev-vdW-DF2's also tested for a magnet, and the other methods have spin only where it found one. In a bond or a structure the slab's atoms are marked (s) and the layer's (l), and z is from the slab's highest atom under the layer alone. Atoms count as bonded within 1.22 times the sum of their covalent radii plus 0.1 Å, and hollows of different stacking aren't told apart. Wavenumbers are with the slab held still, so by the reduced mass the stretch of a bond to one of its atoms is too low, by up to about half where that atom is much the lighter. The layer is held still too, so the stretch of a heavy atom's bond to one of its light atoms can be several times too low. The layer's copies are spectators, and whatever the equation names is added to them. Every structure has that same count, which stay whole on the slab but are arranged anew, and its energy is taken against the layer alone, as its own search arranged it, which needn't be the lowest way. What is added can squeeze the spectators into the rest of a small cell, which can cost more than on a wide face at this coverage. Only a metal atom that is added, bare or in a complex, may bond to spectators, and not if one of its ligands is their like. Any other bond to one counts as another species, and so as another step. Whether such a layer would form, or last at a process's temperature, isn't tested here.", "the_layer_alone_in_rev-vdW-DF2": {"copies_by_their_bonds": {"O to 2 Al": 5}}, "known_errors": ["Against 9 binding energies of H, O and small molecules on Ru, Rh and Ir, derived from measurements, the mean absolute error was 0.33 eV (29% of the mean size) in rev-vdW-DF2, 0.49 (43%) in r²SCAN+rVV10, 0.33 (29%) in optB88-vdW and 0.29 (25%) in RPBE. In rev-vdW-DF2, all of them were too strong. RPBE's error is mostly that of NH₃ and two alkanes, which it binds too weakly or not at all. In rev-vdW-DF2, 7 differences between them of over 0.2 eV (0.61 on average) were 25% off, and 100% had the right sign. So rev-vdW-DF2 missed our pass mark (0.2 eV and 25%, with differences under 50% off and 85% right in sign). Trends between faces are barely tested. No measured case had a halogen, a precursor or a large ligand, or was on Mo or a compound.", "That check is of clean faces. Among spectators only two values were checked, water's binding among O on Ru and CO's barrier to burning among O on Rh (with 0.44 of a layer, against the measured 0.5), and the mean absolute error was 0.18 eV (20% of the mean size) in rev-vdW-DF2, 0.33 (37%) in r²SCAN+rVV10, 0.18 (21%) in optB88-vdW and 0.27 (30%) in RPBE. These are too few for a pass.", "A lower arrangement may exist. A fragment that is no step's reactant has seldom had such a start.", "Of 161 random states and tops on covered faces, a search twice as long from another seed found one lower by over 0.1 eV for 29 (18%), by 1.12 eV at most, and only a higher one for 25. It found one for 1 of the 2 that had none.", "In 14 random cases with no spin in the narrower cells, VASP's r²SCAN+rVV10 gave the saddles' heights over their two ends within 0.008 eV of this program's on average (1.0% of their mean size), and 0.04 eV at worst."], "search": "The learned potential PET-MAD relaxed 68 starts, and then 32 changes to the lowest. Some were set aside, as a spectator broke up (2 starts). Another learned potential relaxed the lowest again. DFT relaxed 5 of the proposed structures.", "reaction": "0.5 H2(g) → H*", "its_energy_eV": {"covered": {"rev-vdW-DF2": -0.35, "r²SCAN+rVV10": -0.38, "optB88-vdW": -0.35, "RPBE": -0.13, "range": "0.25 eV, 83% of their mean size (0.03 eV without RPBE)", "signs": "agree"}, "clean": {"rev-vdW-DF2": -0.15, "r²SCAN+rVV10": -0.18, "optB88-vdW": -0.14, "RPBE": 0.01}}, "rise_from_the_clean_face_eV": {"rev-vdW-DF2": -0.2, "r²SCAN+rVV10": -0.2, "optB88-vdW": -0.21, "RPBE": -0.15, "range": "0.06 eV, 32% of their mean size (0.01 eV without RPBE)", "signs": "agree"}, "in_rev-vdW-DF2": {"bonded": "H to 1 Al and 1 Ti", "bonded_on_the_clean_face": "H to 2 Al and 1 Ti", "bonds_to_the_slab_Å": {"H1–Al(s)": [1.8], "H1–Ti(s)": [1.88]}, "bader_charge_e": -0.79, "work_function_eV": {"the_layer_alone": 2.86, "with_it": 2.85}, "wavenumbers_cm-1": "406 892 1283", "to_the_nearest_spectators_Å": ["H1–H(l) 2.46", "H1–O(l) 2.61", "H1–H(l) 4.23"], "structure_Å": "H1 0.00 0.00 0.01; Ti(s) 1.16 0.47 -1.39; Al(s) -0.11 -1.80 0.04; H(l) -1.55 0.38 1.88; O(l) 1.29 -1.82 1.35; H(l) 3.14 0.92 2.70"}, "run_times": ["a search for a fragment's layers with the learned potential PET-MAD (216 atoms): 9,091 s on 16 vCPUs (AMD EPYC).", "anneals by molecular dynamics, and relaxations with a learned potential, and not DFT (139 atoms): 122 s on one shared H100.", "relaxations with a learned potential, and not DFT, 2 runs (139 to 140 atoms): 2 s each on one shared H100.", "rev-vdW-DF2 relaxation of a slab in our DFT code, 10 runs (139 to 140 atoms): 96 to 332 s each on 16 vCPUs (AMD EPYC, Intel Xeon).", "rev-vdW-DF2 single point on a slab in our DFT code, with a search for lower electronic states, 5 runs (139 to 140 atoms): 43 to 339 s each on 16 vCPUs (AMD EPYC, Intel Xeon).", "a search for a fragment's poses with the learned potential PET-MAD (85 atoms): 64 s on 16 vCPUs (Intel Xeon).", "a search for a fragment's poses among spectators with the learned potential PET-MAD (140 atoms): 619 s on 16 vCPUs (AMD EPYC).", "r²SCAN+rVV10 single point on a slab in our DFT code, with a search for lower electronic states, 2 runs (139 to 140 atoms): 133 to 137 s each on 16 vCPUs (AMD EPYC).", "optB88-vdW single point on a slab in our DFT code, with a search for lower electronic states, 2 runs (139 to 140 atoms): 43 to 128 s each on 16 vCPUs (AMD EPYC, Intel Xeon).", "RPBE single point on a slab in our DFT code, with a search for lower electronic states, 2 runs (139 to 140 atoms): 32 to 51 s each on 16 vCPUs (AMD EPYC, Intel Xeon).", "rev-vdW-DF2 force constants of an adsorbate by finite differences in our DFT code (140 atoms): 93 s on 16 vCPUs (AMD EPYC)."]}